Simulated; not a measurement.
{"formula": "Cs5As2Br12", "space_group": "R-3m", "property": "Bader charges", "method": {"name": "r²SCAN+rVV10, with Bader's analysis of the density", "program": "our DFT code", "known_error": "In our tests on over 100 crystals, our DFT code's and VASP's mean charges of an element differed by 0.01 e in the median, and by about 0.3 e at most, in perchlorates, where our DFT code's match a calculation with all the electrons."}, "notes": ["Sites are numbered by element in the order of the structure's list, and are given only where an element's atoms differ by 0.05 e or more.", "A Bader charge is not an oxidation state: in a salt it's usually smaller, and in an alloy it also counts how the atoms share the space.", "Our own script averages the atoms' charges, and gives any maximum of the density on a bond between two like atoms of a non-metal or metalloid to those atoms.", "Electrons between the atoms, as in an electride, count as an atom's unless the density has a maximum there."], "caution": "The crystal's structure or ground state is in some doubt; see the notes after the results.", "values": {"mean_charges_e": {"Cs": 0.85, "As": 1.07, "Br": -0.53}, "charges_of_unlike_sites_e": {"Br1": -0.49, "Br2": -0.57}, "mean_basin_volumes_Å3": {"Cs": 37.3, "As": 15.2, "Br": 37.1}}, "structure": {"cell": {"a": 7.571, "c": 44.367}, "sites": [["Cs", "3a", 0, 0, 0], ["Cs", "6c", 0, 0, 0.2015], ["Cs", "6c", 0, 0, 0.4012], ["As", "6c", 0, 0, 0.0979], ["Br", "18h", 0.1602, 0.8398, 0.1311], ["Br", "18h", 0.1665, 0.8335, 0.7296]], "relaxed_in": "r²SCAN+rVV10", "starting_structure": "a calculated one from the Alexandria database"}, "ground_state": {"method": "r²SCAN+rVV10", "program": "our DFT code", "energy_above_hull_meV_per_atom": 50, "magnetic_order": "none"}, "notes_on_the_results": {"notes": ["The basins leave out 10% of the cell, where the density is under 0.001 electrons per bohr³.", "The remaining notes are on the crystal's structure and ground state.", "The crystal's relaxation began in space group C2/m with 19 atoms in the primitive cell, and ended within 0.03 Å of the higher symmetry of space group R-3m.", "In our runs, under 1% of the halogen-rich crystals that began from a measured structure were metals without moments. So the real crystal may distort, split its valences or take moments, and have a gap, though HSE06 seldom opened one in such a metal's own structure."]}, "run_times": {"this_property": ["Our DFT code, r²SCAN+rVV10 single point with Bader charges (19 atoms, 144 k-points): 56 s on 16 vCPUs (Intel Xeon)."]}}